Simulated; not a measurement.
{"title": "The resistivity that dilute Ni adds to W", "method": "Plane-wave PAW DFT in our DFT code, at 570 eV with a Fermi–Dirac smearing of 0.1 eV. In a small cell of 64 sites, r²SCAN relaxed each defect from one or more shaken starts with no symmetry, and the lowest end was searched for lower electronic and magnetic states in each functional but LAK, which is run without spin, and only where r²SCAN finds no moment. A moment that gains under 0.01 eV is dropped. That form, and up to two within 0.2 eV of it, were then relaxed with their symmetry held in a large cell of 216 sites at the crystal's own lattice, which chose between them. The resistivity is that of a lone defect in the infinite metal, to all orders in the large cell's self-consistent potential (on 4×4×4 k-points), and is averaged over its equivalent sites and orientations. One at.% is one defect for each 100 of the crystal's atoms. PBEsol, RPBE and LAK take the same structure, scaled to their own volume of the crystal. It's the cold, dilute limit, with no phonons, clusters or Kondo effect, and with no spin–orbit coupling unless that is named.", "our tests": "In our r²SCAN tests on about ten symmetric defects in six good metals, a denser mesh or a smearing of 0.04 eV changed the resistivity by at most 2%, and a cell of half the size by at most 4% (or 5% for one very weak scatterer). On 28 impurities' places, about twice as many fresh starts of the same kinds found nothing lower by more than about 0.01 eV, but other kinds of start often did. The functionals' spread is no bound on the error. Where H, B, C, N, O, F, P, S, Cl or Ar stands for a host atom, it was also searched from farther off that site. That found a lower form or pair at about one site in five, as their records say. Other guests had that search only in a few roomy hosts. About 600 of the searched sites also had a wider search in VASP, which led to a still lower form or pair at about 4% of them, so some of the rest probably have one too.", "lab check": "This method passed its lab check on elemental metals. The main method differed from the measured residual resistivities of 67 solutes and vacancies, in 12 elemental metals, by 30% on average, where our limit for passing is 35%. The 6 vacancies were off by a factor of 1.6 on average (5 too high), and the 12 solutes in cobalt by a factor of 1.6 on average (11 too low). The worst was a magnetic solute, too low by a factor of 4.9 in r²SCAN, but within a quarter in three other functionals. The main method differed from 6 less certain values, among them Ru's only two, by a factor of 2.3 on average. We found no measurement for Rh, Ir or a compound.", "host": {"formula": "W", "structure": "bcc", "space group": "Im-3m (229)", "a, b and c in r²SCAN, Å": [3.169, 3.169, 3.169]}, "defects": [{"defect": "Ni on the W site", "the added resistivity in the dilute limit, in µΩ·cm per at.%, as a mean over directions": {"r²SCAN": 7.92, "PBEsol": 7.74, "RPBE": 8.13, "LAK": 10.5}, "the methods' range, as % of their mean": 32, "that resistivity from the small cell, in r²SCAN": {"relaxed": 7.8, "with the host's atoms left on their sites": 7.64, "relaxed, with spin–orbit coupling": 8.22}, "the relaxed defect, in r²SCAN": {"nearest atoms' distances from it, Å (and those of their sites in the perfect crystal)": ["8 W at 2.74 (2.74)", "6 W at 3.13 (3.17)"], "largest move of a host atom, Å": 0.04, "swelling of the crystal at a fixed number of sites, Å³, from the stress": -4.1, "Bader charge, e": -0.32}, "search": {"starts": 1}}], "series": ["The resistivity of Ni in place of an atom in conductors for wiring", "The resistivity of foreign atoms on the W site of W"], "structures, in r²SCAN": {"crystal": {"primitive vectors, Å": [[-1.5845, 1.5845, 1.5845], [1.5845, -1.5845, 1.5845], [1.5845, 1.5845, -1.5845]], "atoms, Å": ["W 0 0 0"], "supercell, in primitive vectors": [[6, 0, 0], [0, 6, 0], [0, 0, 6]]}, "Ni on the W site": {"place in the crystal, Å": [0.0, 0.0, 0.0], "nearest atoms, from there": ["Ni 0 0 0", "W 1.581 1.581 -1.581", "W -1.581 -1.581 1.581", "W 1.581 -1.581 1.581", "W -1.581 1.581 -1.581", "W -1.581 1.581 1.581", "W 1.581 1.581 1.581", "W 1.581 -1.581 -1.581", "W -1.581 -1.581 -1.581", "W 3.126 0 0", "W -3.126 0 0", "W 0 3.126 0", "W 0 0 3.126", "W 0 -3.126 0", "W 0 0 -3.126", "W 0 -3.164 3.164", "W 0 3.164 -3.164", "W -3.164 0 3.164", "W 3.164 3.164 0", "W 3.164 0 3.164", "W -3.164 3.164 0", "W 0 3.164 3.164", "W 0 -3.164 -3.164", "W 3.164 0 -3.164", "W 3.164 -3.164 0", "W -3.164 0 -3.164", "W -3.164 -3.164 0"]}}, "run_times": ["r²SCAN relaxation of the perfect crystal in our DFT code (1 atoms): 5 s on 8 vCPUs (AMD EPYC).", "r²SCAN relaxations from several starts, without symmetry, in our DFT code (64 atoms): 1,038 s on 16 vCPUs (AMD EPYC).", "r²SCAN search for lower electronic states in our DFT code (64 atoms): 1,408 s on 16 vCPUs (Intel Xeon 6975P-C).", "PBEsol stresses of the perfect crystal, for its volume, in our DFT code (1 atoms): 7 s on 8 vCPUs (AMD EPYC).", "PBEsol search for lower electronic states in our DFT code (64 atoms): 316 s on 16 vCPUs (Intel Xeon 6975P-C).", "RPBE stresses of the perfect crystal, for its volume, in our DFT code (1 atoms): 7 s on 8 vCPUs (AMD EPYC).", "RPBE search for lower electronic states in our DFT code (64 atoms): 785 s on 16 vCPUs (AMD EPYC 9755).", "r²SCAN relaxation in our DFT code (216 atoms): 166 s on 16 vCPUs (AMD EPYC 9R45).", "r²SCAN residual resistivity in our DFT code, 3 runs (64 to 216 atoms): 72 to 693 s each on 16 vCPUs (Intel Xeon, Intel Xeon 6975P-C).", "PBEsol residual resistivity in our DFT code (216 atoms): 679 s on 16 vCPUs (Intel Xeon).", "RPBE residual resistivity in our DFT code (216 atoms): 521 s on 16 vCPUs (Intel Xeon 6975P-C).", "LAK stresses of the perfect crystal, for its volume, in our DFT code (1 atoms): 7 s on 8 vCPUs (AMD EPYC).", "LAK residual resistivity in our DFT code (216 atoms): 819 s on 16 vCPUs (Intel Xeon).", "r²SCAN+SOC residual resistivity in our DFT code (64 atoms): 522 s on 16 vCPUs (AMD EPYC 9755).", "r²SCAN single point on the perfect supercell in our DFT code, 2 runs (64 to 216 atoms): 17 to 57 s each on 16 vCPUs (AMD EPYC).", "PBEsol single point on the perfect supercell in our DFT code (216 atoms): 54 s on 16 vCPUs (AMD EPYC).", "RPBE single point on the perfect supercell in our DFT code (216 atoms): 72 s on 16 vCPUs (AMD EPYC).", "r²SCAN stresses of the perfect crystal, for its volume, in our DFT code (1 atoms): 6 s on 8 vCPUs (AMD EPYC)."]}